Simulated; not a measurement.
{"formula": "LaPdAl2", "space_group": "Cmcm", "property": "orbital make-up of the electronic states", "method": {"name": "r²SCAN, with Löwdin's projections of the states", "program": "our DFT code", "known_error": "In our tests on 61 crystals, our DFT code and VASP agreed within 0.05 eV on a centre and 1 point on a share nine times in ten, but another choice of orbitals often changes a share by 10 to 60% of itself, and typically moves a centre by 0.1 eV, or by 0.3 for an early metal's d and 0.7 for a metal's p."}, "notes": ["Our DFT code projects the states on free atoms' orbitals, made orthogonal by Löwdin's method, and our own script averages over energy, so counts and shares are approximate.", "A shell's centre is the mean energy of the middle 80% of its filled states, over all its element's atoms, and its marks are the means around their 10% and 90% points. Its count includes its share of the bonds, so a formally empty shell has one too.", "Energies are from the Fermi level, and states are counted down to −12 eV, or −17 for La 5d and Al 3p. A shell may have gaps between its marks, so its centre is a mean and needn't be a level. Weight in a distant band can pull a mark far out, and the centre too.", "Densities of states are of both spins, and are converged to about 5%, except beside narrow peaks and in dips. Those at the Fermi level are averaged over about 0.1 eV, so beside a steep edge they take in its tail.", "The rest of the states lies in shells that aren't named, such as most elements' outer s, or in no orbital, as between the atoms. Most metals' empty p shells aren't projected on, so their neighbours' counts and shares take in part of that weight.", "The d shell of La is wide enough to take in part of the neighbours' states, so its weight in the filled states and at the Fermi level can be too high.", "The f shell of La is empty in the free atom, so its count is mixed in from other states, and its weight in the filled states and at the Fermi level depends much on the projection."], "caution": "The crystal's structure or ground state is in some doubt; see the notes after the results.", "values": {"filled_shells": {"La 5d": {"electrons_per_atom": 2.1, "centre_eV": -1.9, "lower_mark_eV": -5.5, "upper_mark_eV": -0.2}, "La 4f": {"electrons_per_atom": 0.1, "centre_eV": -1.57, "lower_mark_eV": -4.4, "upper_mark_eV": -0.2}, "Pd 4d": {"electrons_per_atom": 9.3, "centre_eV": -3.63, "lower_mark_eV": -4.7, "upper_mark_eV": -2.5}, "Al 3p": {"electrons_per_atom": 2.1, "centre_eV": -2.26, "lower_mark_eV": -5.7, "upper_mark_eV": -0.3}}, "states_at_the_fermi_level_per_eV_per_atom": 0.75, "mean_states_per_eV_per_atom_in_ranges_from_the_fermi_level": {"−1.5 to 0 eV": 0.65, "−0.3 to 0 eV": 0.87, "0 to 0.3 eV": 0.64, "0 to 1.5 eV": 0.45}, "shares_at_the_fermi_level_percent": {"Al 3p": 44, "La 5d": 39, "Pd 4d": 7, "La 4f": 3, "the rest": 7}, "states_at_the_fermi_level_per_eV_per_atom_of_its_element": {"La 5d": 1.17, "La 4f": 0.079, "Pd 4d": 0.22, "Al 3p": 0.67}}, "structure": {"cell": {"a": 4.421, "b": 18.089, "c": 4.387}, "sites": [["La", "4c", 0, 0.1076, 0.25], ["Pd", "4c", 0, 0.3221, 0.25], ["Al", "4c", 0, 0.4607, 0.25], ["Al", "4c", 0, 0.7505, 0.25]], "relaxed_in": "r²SCAN", "starting_structure": "a calculated one from the Alexandria database"}, "ground_state": {"method": "r²SCAN", "program": "our DFT code", "energy_above_hull_meV_per_atom": 24, "magnetic_order": "none"}, "notes_on_the_results": {"notes": ["Within 1.5 eV of the Fermi level the density of states, per eV and atom and averaged over about 0.1 eV, is highest (0.89) at −0.20 eV. It stays above half of that from −1.33 to +0.97 eV. Within 1.5 eV of the Fermi level it is lowest (0.24) at +1.40 eV.", "The remaining notes are on the crystal's structure and ground state.", "Another structure of this formula, one built by analogy with a form of LaPdIn₂, in space group Cmcm too but with its atoms arranged differently, lies 18 meV per atom below the crystal."]}, "run_times": {"this_property": ["Our DFT code, r²SCAN single point with density of states (8 atoms, 8×8×8 k-mesh, 15×15×15 k-mesh for the density of states): 22 s on 16 vCPUs (AMD EPYC)."]}}